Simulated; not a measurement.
{"series": "Exchange of NMe2 in Sn(NMe2)3Z with NH3, in the gas", "what_changes": "the ligand Z, which stays", "about": "These values are gathered from the members' own records, and the series may have further members that aren't given here. A pair of members is compared in the methods that have both. The methods disagree on it if two put it in opposite orders, each by more than any stated margin, and it's otherwise too close to tell if one is within that margin. Signs are counted likewise. A percentage is null where the mean size is within the margin. Agreement between methods doesn't show that they're right.", "quantities": [{"quantity": "the reaction's enthalpy at 298 K, in kJ/mol", "methods_and_checks": ["Single points, in Gaussian bases, on PBE0-D3(BJ) structures, with shared vibrational and spin–orbit terms. CCSD(T) is in a triple-zeta basis, with MP2's correction to quadruple zeta. A member may never have been made. The check that follows covers only the members that are marked as within it. On 30 measured exchange enthalpies (nearly all the mean, per ligand, of replacing all of a centre's halides, methyls or hydrides with HF or water), ωB97M-V is off by a mean of 5 kJ/mol (11%), and passes the marks that were set beforehand."], "members": [{"member": "SnMe(NMe2)3 (Z = Me)", "ωB97M-V": 1.6, "PBE0-D3(BJ)": 1.3, "r²SCAN-D4": 0.8, "ωB97M(2)": 2.2, "CCSD(T)": 3.4}, {"member": "Sn(iPr)(NMe2)3 (Z = iPr, isopropyl)", "ωB97M-V": 2.7, "PBE0-D3(BJ)": 2.1, "r²SCAN-D4": 1.5, "ωB97M(2)": 3.3, "CCSD(T)": 4.4}, {"member": "Sn(tBu)(NMe2)3 (Z = tBu, tert-butyl)", "ωB97M-V": -1.0, "PBE0-D3(BJ)": -1.2, "r²SCAN-D4": -2.4, "ωB97M(2)": -0.6, "CCSD(T)": 0.4}, {"member": "Sn(NMe2)4 (Z = NMe2, dimethylamido)", "ωB97M-V": 0.6, "PBE0-D3(BJ)": -0.3, "r²SCAN-D4": -0.8, "ωB97M(2)": 1.3, "CCSD(T)": 2.8}], "agreement": {"margin": 4.0, "all methods": {"on_each_member's_sign": {"agree": 0, "disagree": 0, "too_close_to_tell": 4}, "on_each_pair's_order": {"agree": 0, "disagree": 0, "too_close_to_tell": 6}}, "PBE0-D3(BJ) against ωB97M-V": {"on_each_member's_sign": {"agree": 0, "disagree": 0, "too_close_to_tell": 4}, "on_each_pair's_order": {"agree": 0, "disagree": 0, "too_close_to_tell": 6}, "mean_difference": -0.5, "mean_absolute_difference_as_percent_of_the_mean_size": null, "mean_absolute_difference_in_changes_between_members_as_percent_of_their_mean_size": null}, "r²SCAN-D4 against ωB97M-V": {"on_each_member's_sign": {"agree": 0, "disagree": 0, "too_close_to_tell": 4}, "on_each_pair's_order": {"agree": 0, "disagree": 0, "too_close_to_tell": 6}, "mean_difference": -1.2, "mean_absolute_difference_as_percent_of_the_mean_size": null, "mean_absolute_difference_in_changes_between_members_as_percent_of_their_mean_size": null}, "ωB97M(2) against ωB97M-V": {"on_each_member's_sign": {"agree": 0, "disagree": 0, "too_close_to_tell": 4}, "on_each_pair's_order": {"agree": 0, "disagree": 0, "too_close_to_tell": 6}, "mean_difference": 0.575, "mean_absolute_difference_as_percent_of_the_mean_size": null, "mean_absolute_difference_in_changes_between_members_as_percent_of_their_mean_size": null}, "CCSD(T) against ωB97M-V": {"on_each_member's_sign": {"agree": 0, "disagree": 0, "too_close_to_tell": 4}, "on_each_pair's_order": {"agree": 0, "disagree": 0, "too_close_to_tell": 6}, "mean_difference": 1.77, "mean_absolute_difference_as_percent_of_the_mean_size": null, "mean_absolute_difference_in_changes_between_members_as_percent_of_their_mean_size": null}}}, {"quantity": "the saddle point's enthalpy over the separate reactants at 298 K, in kJ/mol", "methods_and_checks": ["Single points, in Gaussian bases, on PBE0-D3(BJ) structures, with shared vibrational and spin–orbit terms. CCSD(T) is in a triple-zeta basis, with MP2's correction to quadruple zeta. A member may never have been made. The check that follows covers only the members that are marked as within it. A check on 9 measured activation energies (of β-hydride elimination from alkyls of B, Al and Ga, and of the decay of SiH4, Si2H6 and GeH4) missed its marks, as only 5 gave a saddle in PBE0. With ωB97M-V added for such saddles, 9 of the same cases give one, and ωB97M-V is off by a mean of 10 kJ/mol (6.3%), and most on Si2H6, whose saddle lies under its products. Its changes between like molecules are 83% off, and too few are clear for a verdict. Any complex of the two reactants isn't calculated here. Where a Lewis acid meets a base such as NH3 or H2O, the barrier from their complex can be higher by 100 kJ/mol or more."], "members": [{"member": "SnMe(NMe2)3 (Z = Me)", "ωB97M-V": 46.6, "PBE0-D3(BJ)": 35.7, "r²SCAN-D4": 28.6, "ωB97M(2)": 48.1, "CCSD(T)": 47.3}, {"member": "Sn(iPr)(NMe2)3 (Z = iPr, isopropyl)", "ωB97M-V": 48.0, "PBE0-D3(BJ)": 37.1, "r²SCAN-D4": 29.9, "ωB97M(2)": 49.4, "CCSD(T)": 48.7}, {"member": "Sn(tBu)(NMe2)3 (Z = tBu, tert-butyl)", "ωB97M-V": 43.1, "PBE0-D3(BJ)": 33.9, "r²SCAN-D4": 25.3, "ωB97M(2)": 45.0, "CCSD(T)": 44.5}, {"member": "Sn(NMe2)4 (Z = NMe2, dimethylamido)", "ωB97M-V": 36.4, "PBE0-D3(BJ)": 25.1, "r²SCAN-D4": 17.5, "ωB97M(2)": 38.1, "CCSD(T)": 39.0}], "agreement": {"margin": 4.0, "all methods": {"on_each_member's_sign": {"agree": 4, "disagree": 0}, "on_each_pair's_order": {"agree": 3, "disagree": 0, "too_close_to_tell": 3}}, "PBE0-D3(BJ) against ωB97M-V": {"on_each_member's_sign": {"agree": 4, "disagree": 0}, "on_each_pair's_order": {"agree": 3, "disagree": 0, "too_close_to_tell": 3}, "mean_difference": -10.6, "mean_absolute_difference_as_percent_of_the_mean_size": 24.3, "mean_absolute_difference_in_changes_between_members_as_percent_of_their_mean_size": 16.4}, "r²SCAN-D4 against ωB97M-V": {"on_each_member's_sign": {"agree": 4, "disagree": 0}, "on_each_pair's_order": {"agree": 4, "disagree": 0, "too_close_to_tell": 2}, "mean_difference": -18.2, "mean_absolute_difference_as_percent_of_the_mean_size": 41.8, "mean_absolute_difference_in_changes_between_members_as_percent_of_their_mean_size": 8.9}, "ωB97M(2) against ωB97M-V": {"on_each_member's_sign": {"agree": 4, "disagree": 0}, "on_each_pair's_order": {"agree": 4, "disagree": 0, "too_close_to_tell": 2}, "mean_difference": 1.62, "mean_absolute_difference_as_percent_of_the_mean_size": 3.7, "mean_absolute_difference_in_changes_between_members_as_percent_of_their_mean_size": 4.4}, "CCSD(T) against ωB97M-V": {"on_each_member's_sign": {"agree": 4, "disagree": 0}, "on_each_pair's_order": {"agree": 4, "disagree": 0, "too_close_to_tell": 2}, "mean_difference": 1.35, "mean_absolute_difference_as_percent_of_the_mean_size": 3.1, "mean_absolute_difference_in_changes_between_members_as_percent_of_their_mean_size": 16.7}}}]}